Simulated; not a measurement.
{"title": "Electromigration barriers: the Lu adatom on Al2Lu(100)", "crystal": {"formula": "Al2Lu", "structure": "C15", "space group": "Fd-3m (227)", "r²SCAN conventional cell's edges in Å, and its angles": [7.704, 7.704, 7.704, 90.0, 90.0, 90.0]}, "face": "An ideal cut, bare and relaxed, with no search for a reconstruction or segregation. It has Lu outermost. Of this plane's 2 ideal cuts it's the lowest in r²SCAN, at the exact composition. Those cuts are all between whole layers. A face with only part of its top layer wasn't among them, and can be lower.", "method": "Plane-wave PAW DFT, in a periodic slab of 64 atoms, 9.5 Å thick, with its lowest layers held, about 15 Å of vacuum and a dipole correction, at the perfect crystal's lattice at 0 K, with no spin–orbit coupling or zero-point energy. The learned potential PET-MAD proposed the starting structures, and gives none of the values. Structures and vibrations are r²SCAN's, without spin, with 0.25 eV of Gaussian smearing and k-points about 0.20 Å⁻¹ apart. Energies are single points on an interpolated mesh that is twice as fine, extrapolated from 0.15 eV of smearing to none, each with a search for lower electronic and magnetic states at 0.29 Å⁻¹. PBEsol and RPBE take those structures, scaled to their own volumes of the crystal. The smooth cutoff's middle is 360 eV in r²SCAN and 360 eV in the others.", "lab_check": "This method missed its lab check. The main method differed from 11 measured barriers of a metal's own adatom, on faces of Al, Cu, Ir, Rh and W, by 22% on average (9 too high), and gave no value for 1 more. Our limit for passing is 20%. Vacancies, formation energies and compounds' faces are unchecked.", "our_tests": "In r²SCAN, on pure metals, larger slabs moved 47 defects' easiest barriers on average by 5% of their mean size (0.29 eV at most, and 8 by over 10%), their formation energies by 10% (0.22 eV, and 22), and 39 activation energies by 4% (0.28 eV, and 7). Denser k-points moved barriers and activation energies by under 1% on average, and δD's prefactor by up to twofold. Compounds' faces weren't tested so. A search can miss a lower form or route. ", "about": "As this defect travels it carries 1 Lu atom with it. A migration barrier is the highest saddle of the lowest route found on which the defect advances without end, over the lowest form that has the same atoms, which needn't lie on that route. How much it carries depends on its number too, so the activation energy adds its formation energy, with atoms taken from or given to the bulk. That is an effective energy at 300 °C, with the chemical potentials that the bulk's single defects set at the exact composition. δD is its number per area in equilibrium, with its vibrations' entropy, times its diffusion coefficient and an atom's volume, on a terrace with no steps or thermal expansion. Neither δD nor the activation energy is given where it forms for under 0.15 eV in this slab, since a face with so cheap a defect wouldn't stay as it was cut. Rates are from classical harmonic transition-state theory, with the forms in equilibrium with each other, and are poor for barriers under about 0.15 eV. All methods use r²SCAN's vibrations of all the free atoms, in which any mode under 0.6 THz counts as that, but for a saddle's unstable one. Diffusion is that of a walk on the listed hops. A hop with no prefactor of its own takes that of r²SCAN's limiting one, and a form with no vibrations of its own takes the entropy of r²SCAN's lowest. The walk's count of parallel paths can be threefold off. The temperatures stand for a working chip, an accelerated test and the hottest step in making its wiring, at zero pressure. The current's force isn't calculated here. Lengths are in Å, volumes in Å³, charges in e and moments in μB. Bader charges are rough, and are left out where the program found their basins unstable. In r²SCAN the Lu adatom on (100) rests at 0 K as Lu on Al's site and Al adatom, which is 0.53 eV lower, and its barrier counts from there.", "search": {"about": "The potential tried the extra atom's hops, alone and in exchange with a neighbour. The defect could have at most two further misplaced atoms or empty sites, within about 5 Å, and no deeper than 1.6 Å. That width left out its displaced neighbours. A second search, from another seed, went on from the first. It sought no saddle over 7 eV. r²SCAN screened the likely hops by single points, and refined the lowest routes by climbing-image elastic bands.", "on the potential": {"forms": 7, "elastic bands": 72}, "in r²SCAN": {"single points": 13, "relaxations": 5, "elastic bands": 2}}, "supercell": [[10.8946, 0.0, 0.0], [0.0, 10.8946, 0.0], [0.0, 0.0, 25.0]], "top layers of the clean face, in r²SCAN": {"Al": {"mean Bader charge": -0.77, "mean moment": 0.0}, "Lu": {"mean Bader charge": 1.03, "mean moment": 0.0}}, "forms, with energies over each method's lowest": [{"form": 1, "energy, eV": {"r²SCAN": 0.0, "PBEsol": 0.0, "RPBE": 0.0}, "in r²SCAN": {"parts": [{"part": "Lu on Al's site", "site's depth under the top": 0.8, "neighbours": {"Al": "1 at 2.80, 1 at 2.95, 1 at 3.10, 1 at 3.19, 1 at 3.67", "Lu": "1 at 3.27, 1 at 3.34, 1 at 3.38, 1 at 3.55"}}, {"part": "Al adatom", "height over the top": 0.82, "straight beneath": "no atom", "neighbours": {"Al": "1 at 2.79, 1 at 2.88", "Lu": "1 at 2.86, 1 at 2.93, 1 at 3.04"}, "moment": 0.23}], "the parts' distances from each other, from an antisite's lattice site": [4.01], "structure": {"elements, in order": "Al16Lu12Al24Lu13", "positions": [[2.7237, 1.3618, 7.463], [2.7237, 4.0855, 7.463], [4.0855, 2.7237, 9.3889], [1.3618, 2.7237, 9.3889], [2.7237, 6.8091, 7.463], [2.7237, 9.5328, 7.463], [4.0855, 8.171, 9.3889], [1.3618, 8.171, 9.3889], [8.171, 1.3618, 7.463], [8.171, 4.0855, 7.463], [9.5328, 2.7237, 9.3889], [6.8091, 2.7237, 9.3889], [8.171, 6.8091, 7.463], [8.171, 9.5328, 7.463], [9.5328, 8.171, 9.3889], [6.8091, 8.171, 9.3889], [0.0, 2.7237, 6.5], [0.0, 0.0, 8.4259], [2.7237, 0.0, 10.3518], [0.0, 8.171, 6.5], [0.0, 5.4473, 8.4259], [2.7237, 5.4473, 10.3518], [5.4473, 2.7237, 6.5], [5.4473, 0.0, 8.4259], [8.171, 0.0, 10.3518], [5.4473, 8.171, 6.5], [5.4473, 5.4473, 8.4259], [8.171, 5.4473, 10.3518], [-0.0016, 4.0836, 11.3182], [0.015, 1.356, 11.3335], [1.386, 0.0397, 13.3778], [4.0786, 0.0204, 13.3506], [2.6657, 4.1967, 15.1515], [0.0177, 9.5438, 11.3335], [-0.0121, 6.8113, 11.3073], [1.3529, 5.497, 13.2266], [4.0664, 5.4919, 13.2161], [2.7059, 6.8735, 15.1858], [2.7277, 9.4686, 15.3279], [5.4443, 4.0903, 11.2938], [5.4386, 1.345, 11.3045], [6.8356, -0.0342, 13.2351], [9.5311, -0.0248, 13.2569], [8.151, 1.35, 15.2494], [8.1405, 4.0247, 15.2721], [5.4324, 9.5403, 11.3216], [5.4506, 6.8115, 11.2987], [6.8196, 5.4284, 13.249], [9.52, 5.441, 13.262], [8.1399, 6.8052, 15.2292], [8.2036, 9.424, 15.1706], [6.2143, 2.5697, 16.8362], [2.7202, 2.7297, 12.3292], [-0.0434, 2.7085, 14.1881], [-0.117, -0.0926, 16.0567], [2.723, 8.2039, 12.2658], [-0.0389, 8.1493, 14.1336], [-0.0161, 5.4248, 16.0061], [8.1734, 2.7161, 12.2609], [5.453, 2.7146, 14.0834], [5.6574, -0.2068, 16.0761], [8.1719, 8.1559, 12.2375], [5.4674, 8.1316, 14.1054], [5.4318, 5.3888, 16.0176], [2.8686, 1.4778, 15.806]]}}}, {"form": 2, "energy, eV": {"PBEsol": 0.38, "RPBE": 0.5}, "in r²SCAN": {"parts": [{"part": "Lu adatom", "height over the top": 1.11, "straight beneath": "Lu, 3.0 down", "neighbours": {"Lu": "1 at 2.99, 2 at 3.15", "Al": "4 at 3.44"}}]}}, {"form": 3, "energy, eV": {"r²SCAN": 1.38, "PBEsol": 1.27, "RPBE": 1.12}, "in r²SCAN": {"parts": [{"part": "Lu adatom", "height over the top": 1.83, "straight beneath": "Lu, 7.5 down", "neighbours": {"Al": "2 at 2.96", "Lu": "2 at 3.28"}}]}}], "hops, with energies likewise": [{"hop": 1, "from form": 2, "to form": 2, "moves": ["Lu goes 5.45 Å"], "saddle, eV": {"r²SCAN": 1.09, "PBEsol": 0.99, "RPBE": 0.89}, "r²SCAN Vineyard prefactor from form 1, THz": 7.6}, {"hop": 2, "from form": 2, "to form": 3, "moves": ["Lu goes 3.93 Å"], "saddle, eV": {"r²SCAN": 1.44, "PBEsol": 1.34, "RPBE": 1.2}, "r²SCAN Vineyard prefactor from form 1, THz": 8.2, "note": "To within 0.15 Å, its saddle is also that of this hop in another orientation, and they share its rate in the diffusion."}], "directions": {"along [0-11]": {"the hops in one period of r²SCAN's route, each in some orientation and sense": [2, 2], "limiting hop": {"r²SCAN": 2, "PBEsol": 2, "RPBE": 2}, "migration barrier, eV": {"r²SCAN": 1.44, "PBEsol": 1.34, "RPBE": 1.2, "spread": "0.24 eV, or 18% of their mean size"}, "form 1 isn't on this route, whose barrier from its own lowest form is, in eV": {"r²SCAN": 0.91, "PBEsol": 0.96, "RPBE": 0.7}, "activation energy, with its formation, eV": {"r²SCAN": 1.91, "PBEsol": 1.87, "RPBE": 1.63, "spread": "0.28 eV, or 15% of their mean size"}, "rates": {"r²SCAN unstable mode, i THz": 0.8, "r²SCAN Vineyard prefactor from form 1, in the fixed cell, THz": 8.2, "log10 of the passages over one such saddle each way, per second, over the number of defects in the lowest form": {"100 °C": {"r²SCAN": -6.5, "PBEsol": -5.2, "RPBE": -3.3, "spread": 3.2}, "300 °C": {"r²SCAN": 0.2, "PBEsol": 1.1, "RPBE": 2.4, "spread": 2.2}, "400 °C": {"r²SCAN": 2.1, "PBEsol": 2.9, "RPBE": 3.9, "spread": 1.8}}}, "log10 of the defect's own diffusion coefficient at 300 °C, in cm²/s": {"r²SCAN": -15.2, "PBEsol": -14.3, "RPBE": -13.1}, "log10 of δD, in cm³/s": {"100 °C": {"r²SCAN": -36.0, "PBEsol": -35.4, "RPBE": -32.2, "spread": 3.8}, "300 °C": {"r²SCAN": -27.0, "PBEsol": -26.6, "RPBE": -24.5, "spread": 2.5}, "400 °C": {"r²SCAN": -24.5, "PBEsol": -24.1, "RPBE": -22.4, "spread": 2.1}}, "limiting saddle, in r²SCAN": {"moving atoms": [{"element": "Lu", "off the straight line": 0.78, "neighbours": {"Al": "1 at 2.79, 1 at 3.36, 1 at 3.83", "Lu": "2 at 3.36"}, "Bader charge": 0.38}], "structure": {"elements, in order": "Al16Lu12Al24Lu13", "positions": [[2.7237, 1.3618, 7.463], [2.7237, 4.0855, 7.463], [4.0855, 2.7237, 9.3889], [1.3618, 2.7237, 9.3889], [2.7237, 6.8091, 7.463], [2.7237, 9.5328, 7.463], [4.0855, 8.171, 9.3889], [1.3618, 8.171, 9.3889], [8.171, 1.3618, 7.463], [8.171, 4.0855, 7.463], [9.5328, 2.7237, 9.3889], [6.8091, 2.7237, 9.3889], [8.171, 6.8091, 7.463], [8.171, 9.5328, 7.463], [9.5328, 8.171, 9.3889], [6.8091, 8.171, 9.3889], [0.0, 2.7237, 6.5], [0.0, 0.0, 8.4259], [2.7237, 0.0, 10.3518], [0.0, 8.171, 6.5], [0.0, 5.4473, 8.4259], [2.7237, 5.4473, 10.3518], [5.4473, 2.7237, 6.5], [5.4473, 0.0, 8.4259], [8.171, 0.0, 10.3518], [5.4473, 8.171, 6.5], [5.4473, 5.4473, 8.4259], [8.171, 5.4473, 10.3518], [-0.0044, 4.0917, 11.3154], [0.0027, 1.3589, 11.3158], [1.3527, -0.036, 13.2528], [4.0944, -0.0358, 13.2527], [2.7236, 1.4691, 14.954], [2.7232, 4.0566, 15.2978], [-0.0006, 9.532, 11.3168], [-0.0004, 6.808, 11.3197], [1.3743, 5.4477, 13.279], [4.0729, 5.4475, 13.279], [2.7236, 6.8788, 15.2142], [2.7237, 9.5494, 15.4065], [5.4517, 4.0916, 11.3155], [5.4444, 1.359, 11.3158], [6.8173, 0.0045, 13.2647], [9.5244, 0.0044, 13.2648], [8.1708, 1.4079, 15.2144], [8.1711, 4.0471, 15.2392], [5.4478, 9.5321, 11.3167], [5.4477, 6.808, 11.3197], [6.8126, 5.4525, 13.2747], [9.5293, 5.4526, 13.2747], [8.1707, 6.856, 15.2501], [8.1705, 9.4986, 15.2233], [2.7236, 2.7477, 12.2336], [0.0082, 2.7301, 14.1566], [0.0134, 0.0067, 16.0557], [2.7236, 8.1752, 12.2704], [0.0074, 8.1721, 14.1612], [0.0125, 5.4502, 16.0235], [8.1709, 2.7299, 12.265], [5.439, 2.73, 14.1564], [5.4336, 0.0076, 16.056], [8.1709, 8.1709, 12.2669], [5.4396, 8.1722, 14.1615], [5.4346, 5.4497, 16.0234], [2.7231, 1.0923, 17.7183]]}}}, "across [0-11]": {"the hops in one period of r²SCAN's route, each in some orientation and sense": [1], "limiting hop": {"r²SCAN": 1, "PBEsol": 1, "RPBE": 1}, "migration barrier, eV": {"r²SCAN": 1.09, "PBEsol": 0.99, "RPBE": 0.89, "spread": "0.20 eV, or 20% of their mean size"}, "form 1 isn't on this route, whose barrier from its own lowest form is, in eV": {"r²SCAN": 0.55, "PBEsol": 0.61, "RPBE": 0.39}, "activation energy, with its formation, eV": {"r²SCAN": 1.56, "PBEsol": 1.52, "RPBE": 1.32, "spread": "0.23 eV, or 16% of their mean size"}, "rates": {"r²SCAN unstable mode, i THz": 1.0, "r²SCAN Vineyard prefactor from form 1, in the fixed cell, THz": 7.6, "log10 of the passages over one such saddle each way, per second, over the number of defects in the lowest form": {"100 °C": {"r²SCAN": -1.8, "PBEsol": -0.5, "RPBE": 0.9, "spread": 2.7}, "300 °C": {"r²SCAN": 3.3, "PBEsol": 4.2, "RPBE": 5.1, "spread": 1.8}, "400 °C": {"r²SCAN": 4.8, "PBEsol": 5.5, "RPBE": 6.2, "spread": 1.4}}}, "log10 of the defect's own diffusion coefficient at 300 °C, in cm²/s": {"r²SCAN": -11.8, "PBEsol": -11.0, "RPBE": -10.1}, "log10 of δD, in cm³/s": {"100 °C": {"r²SCAN": -30.9, "PBEsol": -30.4, "RPBE": -27.8, "spread": 3.1}, "300 °C": {"r²SCAN": -23.6, "PBEsol": -23.2, "RPBE": -21.5, "spread": 2.1}, "400 °C": {"r²SCAN": -21.5, "PBEsol": -21.3, "RPBE": -19.8, "spread": 1.7}}, "limiting saddle, in r²SCAN": {"moving atoms": [{"element": "Lu", "off the straight line": 0.35, "neighbours": {"Al": "2 at 2.78"}}], "structure": {"elements, in order": "Al16Lu12Al24Lu13", "positions": [[2.7237, 1.3618, 7.463], [2.7237, 4.0855, 7.463], [4.0855, 2.7237, 9.3889], [1.3618, 2.7237, 9.3889], [2.7237, 6.8091, 7.463], [2.7237, 9.5328, 7.463], [4.0855, 8.171, 9.3889], [1.3618, 8.171, 9.3889], [8.171, 1.3618, 7.463], [8.171, 4.0855, 7.463], [9.5328, 2.7237, 9.3889], [6.8091, 2.7237, 9.3889], [8.171, 6.8091, 7.463], [8.171, 9.5328, 7.463], [9.5328, 8.171, 9.3889], [6.8091, 8.171, 9.3889], [0.0, 2.7237, 6.5], [0.0, 0.0, 8.4259], [2.7237, 0.0, 10.3518], [0.0, 8.171, 6.5], [0.0, 5.4473, 8.4259], [2.7237, 5.4473, 10.3518], [5.4473, 2.7237, 6.5], [5.4473, 0.0, 8.4259], [8.171, 0.0, 10.3518], [5.4473, 8.171, 6.5], [5.4473, 5.4473, 8.4259], [8.171, 5.4473, 10.3518], [0.0089, 4.0883, 11.3176], [0.0089, 1.359, 11.3176], [1.3658, -0.0025, 13.2935], [4.0816, -0.0025, 13.2935], [2.7237, 1.3974, 15.2466], [2.7237, 4.0498, 15.2467], [0.0141, 9.5327, 11.3147], [0.0141, 6.8093, 11.3147], [1.3658, 5.4498, 13.2935], [4.0816, 5.4498, 13.2935], [2.7237, 6.8418, 15.2726], [2.7237, 9.5001, 15.2725], [5.4384, 4.0883, 11.3176], [5.4384, 1.359, 11.3176], [6.8052, -0.0347, 13.2331], [9.5369, -0.0347, 13.2331], [8.1711, 1.3355, 15.0558], [8.1711, 4.1117, 15.0559], [5.4333, 9.5327, 11.3147], [5.4333, 6.8093, 11.3147], [6.8052, 5.4819, 13.2331], [9.5369, 5.4819, 13.2331], [8.171, 6.8722, 15.1898], [8.1711, 9.4698, 15.1898], [2.7237, 2.7237, 12.2875], [-0.0158, 2.7236, 14.1906], [-0.0806, 0.0464, 16.0516], [2.7237, 8.171, 12.2817], [-0.006, 8.1709, 14.1766], [-0.0806, 5.4008, 16.0516], [8.171, 2.7237, 12.2418], [5.4632, 2.7236, 14.1908], [5.5281, 0.0464, 16.0516], [8.171, 8.171, 12.2309], [5.4534, 8.1709, 14.1766], [5.5281, 5.4008, 16.0517], [-2.724, 2.7234, 17.4669]]}}}}, "for reference, copper's adatom on (111), calculated alike": {"migration barrier, eV": {"r²SCAN": 0.05, "PBEsol": 0.05, "RPBE": 0.05}, "activation energy, with its formation, eV": {"r²SCAN": 0.94, "PBEsol": 0.99, "RPBE": 0.75}}, "doubts": ["In r²SCAN the Lu vacancy on (100) forms for under 0.15 eV, so in equilibrium this face wouldn't stay as it was cut.", "Some of these results are doubtful; see the notes after them."], "notes_on_the_results": {"doubts": ["The search found other magnetic states, lower by up to 0.04 eV in r²SCAN. Their energies are used, but their structures weren't relaxed again. r²SCAN tends to overstate metals' magnetism.", "In r²SCAN the Al adatom on (100) forms for under 0.15 eV, so in equilibrium this face wouldn't stay as it was cut."]}, "run_times": ["r²SCAN relaxation of the crystal, and its stresses in each functional, in the DFT code (6 atoms): 44 s on 16 vCPUs (AMD EPYC).", "r²SCAN relaxation of the clean face in the DFT code (16 atoms): 18 s on 16 vCPUs (Intel Xeon).", "r²SCAN relaxation (64 atoms): 22 s on 16 vCPUs (AMD EPYC).", "r²SCAN single point, with a search for lower electronic states, in the DFT code (64 atoms): 4,937 s on 16 vCPUs (Intel Xeon).", "PBEsol single point, with a search for lower electronic states, in the DFT code, 6 runs (64 to 65 atoms): 13 to 24 s each on one H100.", "RPBE single point, with a search for lower electronic states, in the DFT code, 6 runs (64 to 65 atoms): 14 to 20 s each on one H100.", "r²SCAN vibrations in the DFT code, 2 runs (64 to 65 atoms): 37 to 99 s each on one H100.", "search for forms and paths on a learned potential, 2 runs (65 atoms): 275 to 351 s each on 16 vCPUs (AMD EPYC, Intel Xeon).", "r²SCAN single points on proposed structures in the DFT code, 4 runs (65 atoms): 7 to 20 s each on one H100.", "r²SCAN relaxation, 5 runs (65 atoms): 9 to 19 s each on one H100.", "r²SCAN climbing-image elastic band in the DFT code, 2 runs (65 atoms): 29 to 34 s each on one H100.", "r²SCAN single point, with a search for lower electronic states, in the DFT code, 5 runs (65 atoms): 69 to 104 s each on one H100.", "r²SCAN vibrations, for some of the atoms, in the DFT code, 5 runs (65 atoms): 89 to 97 s each on one H100."]}